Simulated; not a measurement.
{"material": "GdB₂ on AlSb(001)", "family": "metallic compounds on III–V and II–VI semiconductors", "design": {"semiconductor": "AlSb", "face": "(001)", "contact": "GdB2"}, "name": "GdB₂ on AlSb(001)", "semiconductor": "AlSb", "semiconductor_face": "(001)", "contact": "GdB2", "contact_structure": "relaxed from COD 1510702", "contact_space_group": "P6/mmm", "spin": "none, so any magnetic order is left out", "terminating_element": null, "segregated_element": null, "method": "Periodic cells of alternating semiconductor and contact, each with two interfaces and its own orientation of the contact, which takes the strain. The learned potential PET-MAD chose each cell's endings and arrangement. Our DFT code then relaxed all but the semiconductor's middle in r²SCAN (PAW, 480 eV). A barrier joins r²SCAN's Fermi level to the bulk's HSE06 band edges through the electrostatic potential in that middle, with spin–orbit coupling in the valence edge. It and the interface energy are means of the cell's two interfaces. The interface energy is against the bulk semiconductor and the strained contact, whose strain energy is the learned potential's, at the chemical potentials given, which are in the middle of any range that is left free, and against the pure element for any added atoms. That with no reservoir has each cell at the potentials that favour it least, of those that the two crystals allow. A relaxation has settled once its forces are under 0.12 eV/Å and the next step promises under 0.03 eV, or once they are under 0.35 eV/Å and two steps have gained under 0.03 eV.", "check_against_measurements": {"summary": "This method failed its comparison with measurements on such contacts. Against 47 published barriers of cleanly laid contacts on III–V crystals, nearly all pure metals and two on an antimony-covered face, it was 0.30 eV off (root mean square), and 0.19 eV too low on average. The difference between two contacts on one crystal was 0.22 eV off, which is worse than the 0.17 eV of predicting none, though the difference between two semiconductors under one metal did beat that. These compounds, the ordered alloys and interface energies are unchecked. So these values are this method's, and aren't known to be a real contact's.", "properties": {}}, "known_limit": "Where our DFT code holds a lanthanide's 4f shell in the core, it uses pslibrary's PAW files with an added f projector. That projector was set by agreement with VASP, so a repeat in VASP isn't wholly independent.", "notes": ["the 4f electrons of Gd are held in the core, as for a trivalent atom", "every interface is clean and at 0 K; the search lets the outer 3 to 4 Å of each crystal mix, which for a reactive metal can take up most or all of the contact, as that may be only 11 Å thick", "the search is short and can miss the lowest arrangement, and the barriers have no image lowering or band bending", "the k-mesh is shifted to leave out the zone's centre, so states at a band's very edge aren't sampled; a negative barrier means that the Fermi level lies in the band, and its size is rough", "VASP supplied the band edges' small steps from the k-mesh to the true extrema, and the spin–orbit shift", "the learned potential was given Y in place of Gd"], "caution": "Some of these results are doubtful; see the notes after them.", "electron_barrier_eV": 0.77, "hole_barrier_eV": 0.8, "hse06_band_gap_eV": 1.57, "interface_energy_J_per_m2": 0.55, "interface_energy_with_no_reservoir_J_per_m2": 1.26, "values_are": "means over the cells", "cells_without_a_result": 0, "barrier_standard_error_eV": 0.13, "barrier_standard_error_is": "from these cells' scatter", "chemical_potentials_against_the_elements_eV": {"Al": -0.27, "Sb": -0.27, "Gd": -0.86, "B": -0.43}, "cells": [{"contact_face": "(10-10)", "contact_strains_percent": [1.5, -4.0], "area_angstrom2": 114.6, "formula": "Al48B72Gd48Sb55", "electron_barrier_eV": 0.78, "hole_barrier_eV": 0.79, "interface_energy_J_per_m2": 0.5, "k_mesh": [4, 2, 1], "largest_force_eV_per_angstrom": 0.115, "relaxation_settled": true, "thickest_mixed_layer_angstrom": 1.7, "contact_atoms": 120, "contact_atoms_over_3.6_angstrom_from_the_semiconductors": 94, "structure_from_the_learned_potential": {"lattice_angstrom": [[4.37, 8.74, 0.0], [-8.74, 8.74, 0.0], [-0.322, -2.359, 41.646]], "species": ["Gd", "Gd", "Gd", "Gd", "Gd", "Gd", "Gd", "Gd", "Gd", "B", "B", "B", "B", "B", "B", "B", "B", "B", "B", "B", "B", "B", "B", "B", "B", "B", "B", "Gd", "Gd", "Gd", "Gd", "Gd", "Gd", "Gd", "Gd", "Gd", "Sb", "Sb", "Sb", "Sb", "Sb", "Sb", "Gd", "Gd", "Al", "Al", "Al", "Al", "Al", "Al", "Sb", "Sb", "Sb", "Sb", "Sb", "Sb", "Al", "Al", "Al", "Al", "Al", "Al", "Sb", "Sb", "Sb", "Sb", "Sb", "Sb", "Al", "Al", "Al", "Al", "Al", "Al", "Sb", "Sb", "Sb", "Sb", "Sb", "Sb", "Al", "Al", "Al", "Al", "Al", "Al", "Sb", "Sb", "Sb", "Sb", "Sb", "Sb", "Al", "Al", "Al", "Al", "Al", "Al", "Sb", "Sb", "Sb", "Sb", "Sb", "Sb", "Al", "Al", "Al", "Al", "Al", "Al", "Sb", "Sb", "Sb", "Sb", "Sb", "Sb", "Al", "Al", "Al", "Al", "Al", "Al", "Sb", "Sb", "Sb", "Sb", "Sb", "Sb", "Al", "Al", "Al", "Al", "Al", "Al", "Sb", "Gd", "Sb", "Sb", "Sb", "Sb", "Sb", "Sb", "Gd", "Gd", "Gd", "Gd", "Gd", "Gd", "Gd", "Gd", "Gd", "B", "B", "B", "B", "B", "B", "B", "B", "B", "B", "B", "B", "B", "B", "B", "B", "B", "B", "Gd", "Gd", "Gd", "Gd", "Gd", "Gd", "Gd", "Gd", "Gd", "B", "B", "B", "B", "B", "B", "B", "B", "B", "B", "B", "B", "B", "B", "B", "B", "B", "B", "Gd", "Gd", "Gd", "Gd", "Gd", "Gd", "Gd", "Gd", "Gd", "B", "B", "B", "B", "B", "B", "B", "B", "B", "B", "B", "B", "B", "B", "B", "B", "B", "B"], "cartesian_positions_angstrom": [[-0.434, 5.6, -18.776], [-3.876, 7.593, -18.771], [0.987, 8.553, -18.763], [-0.928, 13.384, -18.759], [-2.389, 10.491, -18.758], [-1.923, 2.713, -18.747], [-4.34, 15.338, -18.74], [-5.802, 12.429, -18.735], [-7.255, 9.507, -18.733], [-1.438, 8.062, -17.816], [-2.866, 5.136, -17.799], [1.978, 6.105, -17.753], [0.502, 3.181, -17.753], [0.031, 10.969, -17.754], [-4.823, 10.018, -17.745], [-6.293, 7.089, -17.732], [3.409, 9.024, -17.73], [-3.372, 12.922, -17.722], [-2.148, 6.601, -17.121], [2.687, 7.564, -17.063], [-2.626, 14.368, -17.041], [-0.238, 1.732, -17.024], [-4.076, 11.463, -17.017], [-0.696, 9.504, -16.972], [-3.603, 3.689, -16.957], [1.228, 4.644, -16.928], [-5.545, 8.543, -16.914], [0.208, 7.049, -15.875], [-4.496, 6.096, -15.86], [-3.106, 9.075, -15.8], [-6.548, 10.972, -15.738], [-1.161, 4.138, -15.732], [-1.627, 11.952, -15.715], [1.65, 9.986, -15.692], [-5.051, 13.835, -15.688], [-8.079, 8.143, -15.68], [-2.472, 14.604, -13.94], [2.436, 7.312, -13.878], [-2.212, 6.709, -13.851], [0.03, 2.072, -13.445], [-4.328, 11.081, -13.41], [0.008, 11.011, -13.148], [-5.065, 8.078, -12.846], [0.023, 8.116, -12.183], [-6.593, 11.053, -11.783], [-2.066, 2.243, -11.734], [-2.23, 11.024, -11.657], [3.079, 6.658, -11.349], [-3.09, 15.16, -11.337], [-3.111, 6.482, -11.273], [-6.544, 8.797, -10.162], [2.196, 4.412, -10.126], [-2.196, 8.79, -10.052], [-2.126, 4.334, -10.064], [2.192, 8.86, -10.001], [-2.196, 13.07, -9.967], [0.046, 4.396, -8.531], [-4.322, 4.341, -8.524], [-4.402, 13.035, -8.492], [-8.695, 8.767, -8.486], [-4.409, 8.735, -8.49], [-0.01, 8.777, -8.434], [0.014, 2.219, -6.967], [0.004, 6.554, -6.967], [-0.005, 10.954, -6.93], [-4.363, 6.531, -6.986], [-4.385, 10.894, -6.93], [-4.37, 15.275, -6.995], [-6.555, 6.555, -5.408], [-6.555, 10.925, -5.408], [2.185, 6.555, -5.408], [-2.185, 2.185, -5.408], [-2.185, 6.555, -5.408], [-2.185, 10.925, -5.408], [-6.555, 8.74, -3.863], [2.185, 4.37, -3.863], [2.185, 8.74, -3.863], [-2.185, 4.37, -3.863], [-2.185, 8.74, -3.863], [-2.185, 13.11, -3.863], [-4.37, 4.37, -2.318], [-4.37, 8.74, -2.318], [-4.37, 13.11, -2.318], [0.0, 0.0, -2.318], [0.0, 4.37, -2.318], [0.0, 8.74, -2.318], [-4.37, 6.555, -0.772], [-4.37, 10.925, -0.772], [-4.37, 15.295, -0.772], [0.0, 2.185, -0.772], [0.0, 6.555, -0.772], [0.0, 10.925, -0.772], [-2.185, 2.185, 0.772], [-2.185, 6.555, 0.772], [-2.185, 10.925, 0.772], [-6.555, 6.555, 0.772], [-6.555, 10.925, 0.772], [2.185, 6.555, 0.772], [-2.185, 4.37, 2.318], [-2.185, 8.74, 2.318], [-2.185, 13.11, 2.318], [-6.555, 8.74, 2.318], [2.185, 4.37, 2.318], [2.185, 8.74, 2.318], [0.0, 0.0, 3.863], [0.0, 4.37, 3.863], [0.0, 8.74, 3.863], [-4.37, 4.37, 3.863], [-4.37, 8.74, 3.863], [-4.37, 13.11, 3.863], [0.0, 2.185, 5.408], [0.0, 6.555, 5.408], [0.0, 10.925, 5.408], [-4.37, 6.555, 5.408], [-4.37, 10.925, 5.408], [-4.37, 15.295, 5.408], [-6.559, 6.601, 6.928], [-6.526, 10.939, 6.973], [2.213, 6.618, 6.961], [-2.188, 2.142, 6.92], [-2.186, 6.556, 6.956], [-2.234, 10.862, 6.939], [-2.316, 13.093, 8.384], [-2.16, 4.313, 8.466], [-6.599, 8.758, 8.535], [-6.351, 13.175, 8.512], [2.189, 8.792, 8.554], [-2.227, 8.698, 8.569], [-0.222, 12.557, 9.871], [-4.453, 8.169, 10.004], [0.224, 4.553, 9.951], [-0.019, 8.623, 10.071], [0.004, 0.381, 10.131], [-4.258, 13.576, 10.226], [-4.928, 5.926, 11.517], [-2.276, 4.221, 11.58], [-4.714, 15.848, 11.732], [-0.392, 6.574, 11.729], [0.497, 2.543, 11.767], [0.418, 10.488, 11.924], [-3.223, 11.993, 12.222], [-4.366, 9.295, 12.419], [-6.997, 8.577, 14.018], [1.557, 7.567, 14.046], [-0.618, 12.589, 14.061], [-1.79, 9.562, 14.078], [-3.35, 6.697, 14.096], [-5.671, 11.607, 14.114], [-1.5, 1.783, 14.135], [-3.944, 14.384, 14.191], [0.013, 4.705, 14.197], [-2.463, 4.241, 15.214], [2.376, 5.208, 15.311], [-5.893, 6.202, 15.323], [-4.416, 9.102, 15.358], [-0.991, 7.184, 15.363], [3.821, 8.139, 15.374], [0.483, 10.047, 15.389], [-2.948, 11.993, 15.403], [0.888, 2.271, 15.413], [-3.7, 10.56, 16.036], [-5.158, 7.648, 16.044], [1.166, 11.52, 16.07], [-1.721, 5.714, 16.095], [-2.242, 13.472, 16.11], [-0.254, 8.608, 16.114], [3.114, 6.664, 16.152], [0.185, 0.833, 16.16], [1.63, 3.742, 16.193], [-4.173, 5.22, 17.067], [-2.704, 8.129, 17.084], [-6.125, 10.059, 17.094], [-1.245, 11.034, 17.092], [-3.202, 15.899, 17.105], [0.687, 6.19, 17.107], [-0.795, 3.275, 17.109], [-4.675, 12.976, 17.112], [2.148, 9.088, 17.122], [0.197, 0.836, 18.15], [1.639, 3.753, 18.131], [-1.746, 5.7, 18.106], [-5.144, 7.649, 18.128], [3.11, 6.66, 18.133], [-0.278, 8.611, 18.139], [-3.694, 10.554, 18.13], [1.163, 11.539, 18.118], [-2.233, 13.466, 18.121], [0.923, 2.291, 19.04], [2.379, 5.206, 19.041], [-1.019, 7.158, 19.021], [-4.418, 9.096, 19.019], [3.838, 8.118, 19.043], [0.438, 10.072, 19.024], [-2.96, 12.011, 19.023], [-2.482, 4.247, 19.015], [-5.874, 6.186, 19.018], [-0.051, 4.726, 19.997], [1.41, 7.637, 19.999], [-1.991, 9.584, 19.985], [-5.39, 11.523, 19.996], [-1.505, 1.811, 19.994], [-0.535, 12.499, 19.99], [-3.933, 14.436, 20.0], [-3.448, 6.673, 19.982], [-6.845, 8.611, 20.001], [0.927, 2.288, 20.972], [2.38, 5.206, 20.973], [-1.023, 7.157, 20.957], [-4.419, 9.102, 20.972], [3.837, 8.116, 20.977], [0.436, 10.07, 20.96], [-2.963, 12.01, 20.97], [-2.48, 4.244, 20.957], [-5.878, 6.189, 20.969], [1.658, 3.748, 21.876], [3.101, 6.66, 21.856], [-0.292, 8.613, 21.86], [-3.689, 10.56, 21.851], [0.192, 0.828, 21.875], [1.172, 11.524, 21.86], [-2.242, 13.47, 21.876], [-1.758, 5.699, 21.859], [-5.152, 7.648, 21.872]]}, "structure_relaxed_in_r2scan": {"lattice_angstrom": [[4.37, 8.74, 0.0], [-8.74, 8.74, 0.0], [-0.32, -2.357, 41.697]], "species": ["Gd", "Gd", "Gd", "Gd", "Gd", "Gd", "Gd", "Gd", "Gd", "B", "B", "B", "B", "B", "B", "B", "B", "B", "B", "B", "B", "B", "B", "B", "B", "B", "B", "Gd", "Gd", "Gd", "Gd", "Gd", "Gd", "Gd", "Gd", "Gd", "Sb", "Sb", "Sb", "Sb", "Sb", "Sb", "Gd", "Gd", "Al", "Al", "Al", "Al", "Al", "Al", "Sb", "Sb", "Sb", "Sb", "Sb", "Sb", "Al", "Al", "Al", "Al", "Al", "Al", "Sb", "Sb", "Sb", "Sb", "Sb", "Sb", "Al", "Al", "Al", "Al", "Al", "Al", "Sb", "Sb", "Sb", "Sb", "Sb", "Sb", "Al", "Al", "Al", "Al", "Al", "Al", "Sb", "Sb", "Sb", "Sb", "Sb", "Sb", "Al", "Al", "Al", "Al", "Al", "Al", "Sb", "Sb", "Sb", "Sb", "Sb", "Sb", "Al", "Al", "Al", "Al", "Al", "Al", "Sb", "Sb", "Sb", "Sb", "Sb", "Sb", "Al", "Al", "Al", "Al", "Al", "Al", "Sb", "Sb", "Sb", "Sb", "Sb", "Sb", "Al", "Al", "Al", "Al", "Al", "Al", "Sb", "Gd", "Sb", "Sb", "Sb", "Sb", "Sb", "Sb", "Gd", "Gd", "Gd", "Gd", "Gd", "Gd", "Gd", "Gd", "Gd", "B", "B", "B", "B", "B", "B", "B", "B", "B", "B", "B", "B", "B", "B", "B", "B", "B", "B", "Gd", "Gd", "Gd", "Gd", "Gd", "Gd", "Gd", "Gd", "Gd", "B", "B", "B", "B", "B", "B", "B", "B", "B", "B", "B", "B", "B", "B", "B", "B", "B", "B", "Gd", "Gd", "Gd", "Gd", "Gd", "Gd", "Gd", "Gd", "Gd", "B", "B", "B", "B", "B", "B", "B", "B", "B", "B", "B", "B", "B", "B", "B", "B", "B", "B"], "cartesian_positions_angstrom": [[-0.437, 5.604, -18.804], [-3.88, 7.591, -18.799], [0.993, 8.553, -18.796], [-0.923, 13.38, -18.79], [-2.392, 10.494, -18.788], [-1.917, 2.714, -18.773], [-4.338, 15.343, -18.763], [-5.799, 12.433, -18.766], [-7.252, 9.506, -18.756], [-1.427, 8.062, -17.875], [-2.872, 5.136, -17.861], [1.974, 6.106, -17.811], [0.513, 3.192, -17.828], [0.032, 10.968, -17.844], [-4.821, 10.007, -17.823], [-6.284, 7.09, -17.771], [3.411, 9.03, -17.808], [-3.36, 12.918, -17.809], [-2.158, 6.61, -17.159], [2.693, 7.574, -17.106], [-2.63, 14.366, -17.095], [-0.23, 1.731, -17.051], [-4.074, 11.472, -17.049], [-0.686, 9.494, -17.042], [-3.603, 3.691, -17.016], [1.214, 4.66, -16.998], [-5.532, 8.536, -16.987], [0.214, 7.035, -15.88], [-4.475, 6.095, -15.87], [-3.12, 9.086, -15.815], [-6.528, 10.973, -15.77], [-1.103, 4.102, -15.712], [-1.622, 11.954, -15.713], [1.609, 10.011, -15.712], [-5.011, 13.813, -15.696], [-8.134, 8.172, -15.679], [-2.466, 14.61, -13.896], [2.416, 7.283, -13.828], [-2.225, 6.728, -13.787], [0.07, 2.072, -13.366], [-4.359, 11.092, -13.338], [0.007, 11.022, -13.109], [-5.054, 8.073, -12.816], [0.015, 8.133, -12.172], [-6.582, 11.049, -11.738], [-2.069, 2.233, -11.724], [-2.236, 11.012, -11.645], [3.052, 6.652, -11.323], [-3.12, 15.171, -11.329], [-3.099, 6.487, -11.235], [-6.556, 8.778, -10.124], [2.196, 4.406, -10.08], [-2.192, 8.789, -10.007], [-2.142, 4.32, -10.039], [2.212, 8.862, -9.967], [-2.214, 13.071, -9.958], [0.034, 4.394, -8.518], [-4.34, 4.332, -8.518], [-4.405, 13.032, -8.467], [-8.692, 8.767, -8.47], [-4.407, 8.724, -8.493], [0.004, 8.782, -8.44], [0.015, 2.217, -6.948], [0.003, 6.562, -6.955], [-0.004, 10.946, -6.916], [-4.365, 6.527, -6.974], [-4.385, 10.882, -6.914], [-4.37, 15.279, -6.973], [-6.555, 6.555, -5.408], [-6.555, 10.925, -5.408], [2.185, 6.555, -5.408], [-2.185, 2.185, -5.408], [-2.185, 6.555, -5.408], [-2.185, 10.925, -5.408], [-6.555, 8.74, -3.863], [2.185, 4.37, -3.863], [2.185, 8.74, -3.863], [-2.185, 4.37, -3.863], [-2.185, 8.74, -3.863], [-2.185, 13.11, -3.863], [-4.37, 4.37, -2.318], [-4.37, 8.74, -2.318], [-4.37, 13.11, -2.318], [0.0, 0.0, -2.318], [0.0, 4.37, -2.318], [0.0, 8.74, -2.318], [-4.37, 6.555, -0.772], [-4.37, 10.925, -0.772], [-4.37, 15.295, -0.772], [0.0, 2.185, -0.772], [0.0, 6.555, -0.772], [0.0, 10.925, -0.772], [-2.185, 2.185, 0.772], [-2.185, 6.555, 0.772], [-2.185, 10.925, 0.772], [-6.555, 6.555, 0.772], [-6.555, 10.925, 0.772], [2.185, 6.555, 0.772], [-2.185, 4.37, 2.318], [-2.185, 8.74, 2.318], [-2.185, 13.11, 2.318], [-6.555, 8.74, 2.318], [2.185, 4.37, 2.318], [2.185, 8.74, 2.318], [0.0, 0.0, 3.863], [0.0, 4.37, 3.863], [0.0, 8.74, 3.863], [-4.37, 4.37, 3.863], [-4.37, 8.74, 3.863], [-4.37, 13.11, 3.863], [0.0, 2.185, 5.408], [0.0, 6.555, 5.408], [0.0, 10.925, 5.408], [-4.37, 6.555, 5.408], [-4.37, 10.925, 5.408], [-4.37, 15.295, 5.408], [-6.557, 6.601, 6.938], [-6.527, 10.938, 6.973], [2.217, 6.608, 6.963], [-2.194, 2.14, 6.916], [-2.182, 6.572, 6.951], [-2.23, 10.843, 6.932], [-2.328, 13.073, 8.357], [-2.153, 4.33, 8.403], [-6.578, 8.765, 8.533], [-6.357, 13.161, 8.498], [2.193, 8.785, 8.538], [-2.24, 8.698, 8.575], [-0.197, 12.605, 9.796], [-4.451, 8.159, 10.052], [0.195, 4.526, 9.91], [-0.017, 8.604, 10.065], [0.012, 0.35, 10.122], [-4.26, 13.545, 10.215], [-4.947, 5.912, 11.483], [-2.297, 4.235, 11.568], [-4.673, 15.777, 11.669], [-0.361, 6.554, 11.687], [0.466, 2.531, 11.701], [0.381, 10.546, 11.802], [-3.194, 11.967, 12.212], [-4.363, 9.338, 12.435], [-7.059, 8.614, 14.035], [1.687, 7.487, 13.995], [-0.616, 12.579, 14.098], [-1.669, 9.483, 14.043], [-3.355, 6.685, 14.108], [-5.781, 11.69, 14.042], [-1.545, 1.799, 14.146], [-3.93, 14.398, 14.216], [-0.016, 4.729, 14.212], [-2.465, 4.237, 15.251], [2.37, 5.229, 15.361], [-5.874, 6.207, 15.348], [-4.409, 9.104, 15.392], [-0.978, 7.184, 15.374], [3.821, 8.152, 15.397], [0.465, 10.062, 15.418], [-2.976, 12.0, 15.431], [0.869, 2.266, 15.421], [-3.701, 10.556, 16.051], [-5.155, 7.658, 16.078], [1.165, 11.526, 16.126], [-1.721, 5.709, 16.138], [-2.235, 13.474, 16.169], [-0.255, 8.607, 16.191], [3.113, 6.671, 16.227], [0.172, 0.84, 16.239], [1.626, 3.753, 16.248], [-4.165, 5.214, 17.087], [-2.699, 8.12, 17.095], [-6.129, 10.071, 17.104], [-1.254, 11.032, 17.108], [-3.192, 15.905, 17.126], [0.682, 6.194, 17.134], [-0.81, 3.287, 17.125], [-4.681, 12.986, 17.12], [2.144, 9.089, 17.154], [0.196, 0.843, 18.15], [1.639, 3.751, 18.132], [-1.751, 5.705, 18.119], [-5.14, 7.662, 18.131], [3.108, 6.667, 18.135], [-0.285, 8.615, 18.138], [-3.696, 10.554, 18.136], [1.164, 11.532, 18.128], [-2.234, 13.463, 18.123], [0.932, 2.295, 19.053], [2.375, 5.212, 19.056], [-1.022, 7.156, 19.036], [-4.412, 9.096, 19.031], [3.837, 8.123, 19.065], [0.44, 10.075, 19.045], [-2.953, 12.014, 19.032], [-2.482, 4.251, 19.035], [-5.878, 6.187, 19.023], [-0.053, 4.73, 20.026], [1.41, 7.637, 20.026], [-1.989, 9.588, 20.0], [-5.39, 11.53, 20.012], [-1.5, 1.816, 20.008], [-0.529, 12.499, 20.018], [-3.938, 14.44, 20.024], [-3.448, 6.674, 20.002], [-6.85, 8.614, 20.014], [0.932, 2.295, 20.985], [2.379, 5.21, 20.991], [-1.025, 7.157, 20.971], [-4.421, 9.103, 20.979], [3.842, 8.122, 20.998], [0.442, 10.07, 20.97], [-2.96, 12.013, 20.976], [-2.478, 4.246, 20.976], [-5.88, 6.194, 20.98], [1.662, 3.758, 21.887], [3.106, 6.666, 21.879], [-0.291, 8.615, 21.891], [-3.686, 10.569, 21.879], [0.197, 0.833, 21.897], [1.172, 11.529, 21.88], [-2.238, 13.471, 21.878], [-1.755, 5.7, 21.877], [-5.151, 7.647, 21.891]]}}, {"contact_face": "(0001)", "contact_strains_percent": [3.7, -3.1], "area_angstrom2": 114.6, "formula": "Al48B72Gd48Sb57", "electron_barrier_eV": 1.12, "hole_barrier_eV": 0.45, "interface_energy_J_per_m2": 0.44, "rough_electron_barriers_at_the_semiconductors_upper_and_lower_faces_from_the_field_in_its_middle_eV": [1.18, 1.05], "k_mesh": [4, 2, 1], "largest_force_eV_per_angstrom": 0.056, "relaxation_settled": true, "thickest_mixed_layer_angstrom": 0.0, "contact_atoms": 120, "contact_atoms_over_3.6_angstrom_from_the_semiconductors": 96, "structure_from_the_learned_potential": {"lattice_angstrom": [[4.37, 8.74, 0.0], [-8.74, 8.74, 0.0], [-1.055, 2.08, 41.401]], "species": ["B", "B", "B", "B", "B", "B", "B", "B", "B", "B", "B", "B", "B", "B", "B", "B", "B", "B", "B", "B", "B", "B", "B", "B", "Gd", "Gd", "Gd", "Gd", "Gd", "Gd", "Gd", "Gd", "Gd", "Gd", "Gd", "Gd", "Sb", "Sb", "Sb", "Sb", "Sb", "Sb", "Sb", "Sb", "Al", "Al", "Al", "Al", "Al", "Al", "Sb", "Sb", "Sb", "Sb", "Sb", "Sb", "Al", "Al", "Al", "Al", "Al", "Al", "Sb", "Sb", "Sb", "Sb", "Sb", "Sb", "Al", "Al", "Al", "Al", "Al", "Al", "Sb", "Sb", "Sb", "Sb", "Sb", "Sb", "Al", "Al", "Al", "Al", "Al", "Al", "Sb", "Sb", "Sb", "Sb", "Sb", "Sb", "Al", "Al", "Al", "Al", "Al", "Al", "Sb", "Sb", "Sb", "Sb", "Sb", "Sb", "Al", "Al", "Al", "Al", "Al", "Al", "Sb", "Sb", "Sb", "Sb", "Sb", "Sb", "Al", "Al", "Al", "Al", "Al", "Al", "Sb", "Sb", "Sb", "Sb", "Sb", "Sb", "Al", "Al", "Al", "Al", "Al", "Al", "Sb", "Sb", "Sb", "Sb", "Sb", "Sb", "Sb", "Gd", "Gd", "Gd", "Gd", "Gd", "Gd", "Gd", "Gd", "Gd", "Gd", "Gd", "Gd", "B", "B", "B", "B", "B", "B", "B", "B", "B", "B", "B", "B", "B", "B", "B", "B", "B", "B", "B", "B", "B", "B", "B", "B", "Gd", "Gd", "Gd", "Gd", "Gd", "Gd", "Gd", "Gd", "Gd", "Gd", "Gd", "Gd", "B", "B", "B", "B", "B", "B", "B", "B", "B", "B", "B", "B", "B", "B", "B", "B", "B", "B", "B", "B", "B", "B", "B", "B", "Gd", "Gd", "Gd", "Gd", "Gd", "Gd", "Gd", "Gd", "Gd", "Gd", "Gd", "Gd"], "cartesian_positions_angstrom": [[-5.348, 9.347, -17.72], [1.208, 9.307, -17.707], [-0.627, 12.283, -17.707], [1.134, 11.275, -17.708], [-6.888, 8.398, -17.705], [-2.441, 15.136, -17.704], [-2.168, 11.341, -17.705], [-3.588, 8.341, -17.704], [-0.345, 8.329, -17.698], [-5.068, 5.429, -17.697], [-2.061, 9.271, -17.696], [2.934, 8.384, -17.691], [3.039, 6.401, -17.685], [-3.974, 14.188, -17.687], [0.106, 0.625, -17.685], [-3.5, 6.407, -17.684], [-3.882, 12.274, -17.684], [1.496, 5.428, -17.674], [-1.705, 3.478, -17.674], [-5.437, 11.288, -17.677], [0.022, 2.516, -17.671], [-0.268, 6.42, -17.667], [1.579, 3.488, -17.664], [-1.8, 5.465, -17.663], [-0.492, 10.321, -15.959], [-5.209, 7.377, -15.951], [-4.099, 16.183, -15.911], [-3.727, 10.316, -15.911], [1.36, 7.349, -15.862], [-0.116, 4.435, -15.852], [-3.409, 4.476, -15.84], [-5.537, 13.237, -15.814], [-7.002, 10.29, -15.789], [2.727, 10.269, -15.783], [-2.294, 13.231, -15.742], [-1.935, 7.399, -15.681], [0.133, 8.792, -13.499], [-5.013, 9.008, -13.48], [0.01, 2.351, -13.286], [-4.291, 11.887, -13.166], [-4.352, 6.073, -13.154], [0.049, 5.916, -13.144], [-4.377, 14.994, -13.13], [0.049, 11.759, -13.127], [-6.52, 10.875, -11.737], [-2.138, 2.273, -11.633], [-2.141, 11.21, -11.599], [-2.139, 6.448, -11.581], [-2.19, 15.226, -11.53], [2.198, 6.395, -11.513], [-2.195, 8.819, -10.258], [2.171, 8.737, -10.159], [-6.596, 8.744, -10.08], [-6.555, 12.979, -9.984], [-2.138, 4.352, -9.944], [-2.174, 13.171, -9.849], [-0.034, 8.76, -8.602], [-4.349, 8.755, -8.593], [4.326, 8.741, -8.524], [0.038, 4.368, -8.426], [-4.409, 13.093, -8.42], [-4.321, 4.38, -8.407], [-0.004, 2.162, -6.946], [0.002, 6.605, -6.98], [0.001, 10.89, -6.963], [-4.354, 6.61, -6.965], [-4.365, 10.881, -6.956], [-4.383, 15.313, -6.954], [-6.555, 6.555, -5.408], [-6.555, 10.925, -5.408], [2.185, 6.555, -5.408], [-2.185, 2.185, -5.408], [-2.185, 6.555, -5.408], [-2.185, 10.925, -5.408], [-6.555, 8.74, -3.863], [2.185, 4.37, -3.863], [2.185, 8.74, -3.863], [-2.185, 4.37, -3.863], [-2.185, 8.74, -3.863], [-2.185, 13.11, -3.863], [-4.37, 4.37, -2.318], [-4.37, 8.74, -2.318], [-4.37, 13.11, -2.318], [0.0, 0.0, -2.318], [0.0, 4.37, -2.318], [0.0, 8.74, -2.318], [-4.37, 6.555, -0.772], [-4.37, 10.925, -0.772], [-4.37, 15.295, -0.772], [0.0, 2.185, -0.772], [0.0, 6.555, -0.772], [0.0, 10.925, -0.772], [-2.185, 2.185, 0.772], [-2.185, 6.555, 0.772], [-2.185, 10.925, 0.772], [-6.555, 6.555, 0.772], [-6.555, 10.925, 0.772], [2.185, 6.555, 0.772], [-2.185, 4.37, 2.318], [-2.185, 8.74, 2.318], [-2.185, 13.11, 2.318], [-6.555, 8.74, 2.318], [2.185, 4.37, 2.318], [2.185, 8.74, 2.318], [0.0, 0.0, 3.863], [0.0, 4.37, 3.863], [0.0, 8.74, 3.863], [-4.37, 4.37, 3.863], [-4.37, 8.74, 3.863], [-4.37, 13.11, 3.863], [0.0, 2.185, 5.408], [0.0, 6.555, 5.408], [0.0, 10.925, 5.408], [-4.37, 6.555, 5.408], [-4.37, 10.925, 5.408], [-4.37, 15.295, 5.408], [-6.558, 6.549, 6.968], [-6.553, 10.815, 6.947], [2.183, 6.555, 6.939], [-2.19, 2.285, 6.942], [-2.182, 6.548, 6.967], [-2.184, 10.938, 6.91], [2.131, 4.298, 8.401], [2.233, 8.81, 8.41], [-2.112, 8.779, 8.446], [-2.238, 13.08, 8.478], [-2.276, 4.411, 8.608], [-6.468, 8.678, 8.618], [-4.478, 13.035, 9.974], [0.091, 8.824, 9.976], [4.336, 8.742, 10.027], [0.022, 4.356, 10.017], [-4.175, 8.681, 10.141], [-4.537, 4.484, 10.195], [-4.931, 15.244, 11.522], [0.447, 6.603, 11.52], [0.05, 2.174, 11.607], [-4.323, 10.898, 11.621], [-2.886, 6.737, 11.647], [-0.062, 10.963, 11.628], [-6.031, 6.325, 11.687], [-6.285, 9.502, 14.003], [-2.602, 3.612, 14.013], [-1.566, 12.403, 14.027], [-2.959, 9.441, 14.036], [3.557, 9.436, 14.13], [-4.824, 12.447, 14.14], [0.298, 9.4, 14.154], [0.656, 3.687, 14.146], [2.112, 6.555, 14.179], [-1.184, 6.547, 14.204], [-3.339, 15.303, 14.219], [-4.448, 6.554, 14.278], [0.152, 11.408, 15.92], [-1.398, 10.447, 15.919], [-4.673, 10.441, 15.919], [-3.124, 11.402, 15.919], [1.881, 10.451, 15.937], [0.793, 1.703, 15.938], [-0.946, 2.666, 15.94], [-6.403, 11.4, 15.937], [-4.298, 4.567, 15.947], [-4.595, 8.54, 15.947], [-7.851, 8.517, 15.965], [-1.042, 4.601, 15.969], [-3.204, 13.342, 15.973], [-1.316, 8.5, 15.977], [1.977, 8.48, 15.991], [2.245, 4.629, 15.992], [-2.752, 5.53, 15.991], [-6.139, 7.582, 15.992], [-1.677, 14.288, 16.003], [-2.843, 7.555, 16.003], [3.703, 7.54, 16.007], [0.512, 5.579, 16.01], [0.433, 7.516, 16.011], [-4.956, 14.331, 16.011], [-4.444, 6.555, 17.922], [-2.622, 3.628, 17.908], [3.565, 9.481, 17.915], [-3.347, 15.299, 17.926], [-1.528, 12.371, 17.904], [0.287, 9.474, 17.912], [2.111, 6.556, 17.937], [-4.805, 12.377, 17.91], [-2.989, 9.478, 17.902], [-1.172, 6.552, 17.931], [0.656, 3.634, 17.914], [-6.266, 9.483, 17.908], [-2.762, 5.576, 19.842], [-0.942, 2.668, 19.844], [-7.861, 8.498, 19.84], [-1.667, 14.318, 19.84], [0.15, 11.405, 19.841], [1.972, 8.494, 19.845], [-4.947, 14.319, 19.842], [-3.125, 11.406, 19.838], [-1.304, 8.491, 19.841], [0.513, 5.579, 19.847], [-6.403, 11.411, 19.84], [-4.582, 8.494, 19.836], [-2.846, 7.531, 19.842], [-1.028, 4.617, 19.843], [0.796, 1.706, 19.841], [-6.121, 7.534, 19.839], [-4.305, 4.616, 19.839], [1.886, 10.443, 19.843], [3.708, 7.536, 19.843], [-3.209, 13.358, 19.84], [-1.389, 10.442, 19.839], [0.429, 7.532, 19.845], [2.254, 4.616, 19.843], [-4.665, 10.444, 19.838], [-4.437, 6.554, 21.772], [-2.625, 3.645, 21.772], [3.568, 9.475, 21.771], [-3.352, 15.305, 21.765], [-1.534, 12.38, 21.765], [0.293, 9.46, 21.773], [2.108, 6.557, 21.779], [-4.801, 12.388, 21.768], [-2.984, 9.46, 21.769], [-1.166, 6.554, 21.784], [0.655, 3.649, 21.77], [-6.261, 9.473, 21.763]]}, "structure_relaxed_in_r2scan": {"lattice_angstrom": [[4.37, 8.74, 0.0], [-8.74, 8.74, 0.0], [-1.075, 2.08, 41.575]], "species": ["B", "B", "B", "B", "B", "B", "B", "B", "B", "B", "B", "B", "B", "B", "B", "B", "B", "B", "B", "B", "B", "B", "B", "B", "Gd", "Gd", "Gd", "Gd", "Gd", "Gd", "Gd", "Gd", "Gd", "Gd", "Gd", "Gd", "Sb", "Sb", "Sb", "Sb", "Sb", "Sb", "Sb", "Sb", "Al", "Al", "Al", "Al", "Al", "Al", "Sb", "Sb", "Sb", "Sb", "Sb", "Sb", "Al", "Al", "Al", "Al", "Al", "Al", "Sb", "Sb", "Sb", "Sb", "Sb", "Sb", "Al", "Al", "Al", "Al", "Al", "Al", "Sb", "Sb", "Sb", "Sb", "Sb", "Sb", "Al", "Al", "Al", "Al", "Al", "Al", "Sb", "Sb", "Sb", "Sb", "Sb", "Sb", "Al", "Al", "Al", "Al", "Al", "Al", "Sb", "Sb", "Sb", "Sb", "Sb", "Sb", "Al", "Al", "Al", "Al", "Al", "Al", "Sb", "Sb", "Sb", "Sb", "Sb", "Sb", "Al", "Al", "Al", "Al", "Al", "Al", "Sb", "Sb", "Sb", "Sb", "Sb", "Sb", "Al", "Al", "Al", "Al", "Al", "Al", "Sb", "Sb", "Sb", "Sb", "Sb", "Sb", "Sb", "Gd", "Gd", "Gd", "Gd", "Gd", "Gd", "Gd", "Gd", "Gd", "Gd", "Gd", "Gd", "B", "B", "B", "B", "B", "B", "B", "B", "B", "B", "B", "B", "B", "B", "B", "B", "B", "B", "B", "B", "B", "B", "B", "B", "Gd", "Gd", "Gd", "Gd", "Gd", "Gd", "Gd", "Gd", "Gd", "Gd", "Gd", "Gd", "B", "B", "B", "B", "B", "B", "B", "B", "B", "B", "B", "B", "B", "B", "B", "B", "B", "B", "B", "B", "B", "B", "B", "B", "Gd", "Gd", "Gd", "Gd", "Gd", "Gd", "Gd", "Gd", "Gd", "Gd", "Gd", "Gd"], "cartesian_positions_angstrom": [[-5.328, 9.347, -17.736], [1.22, 9.303, -17.724], [-0.614, 12.296, -17.723], [1.153, 11.269, -17.719], [-6.869, 8.406, -17.721], [-2.419, 15.124, -17.723], [-2.154, 11.37, -17.718], [-3.567, 8.333, -17.72], [-0.328, 8.332, -17.715], [-5.044, 5.428, -17.723], [-2.036, 9.25, -17.7], [2.95, 8.388, -17.709], [3.062, 6.391, -17.702], [-3.956, 14.188, -17.701], [0.118, 0.633, -17.708], [-3.484, 6.398, -17.716], [-3.868, 12.279, -17.697], [1.521, 5.424, -17.696], [-1.68, 3.461, -17.693], [-5.42, 11.295, -17.699], [0.035, 2.521, -17.704], [-0.252, 6.432, -17.69], [1.59, 3.49, -17.69], [-1.788, 5.48, -17.68], [-0.484, 10.336, -15.959], [-5.192, 7.379, -15.959], [-4.076, 16.189, -15.915], [-3.714, 10.318, -15.918], [1.392, 7.342, -15.874], [-0.11, 4.449, -15.87], [-3.372, 4.462, -15.842], [-5.526, 13.233, -15.821], [-6.998, 10.285, -15.818], [2.756, 10.267, -15.806], [-2.278, 13.234, -15.766], [-1.914, 7.386, -15.726], [0.153, 8.771, -13.464], [-5.12, 9.032, -13.455], [0.028, 2.352, -13.255], [-4.297, 11.897, -13.158], [-4.368, 6.084, -13.13], [0.009, 5.887, -13.119], [-4.378, 15.019, -13.114], [0.042, 11.782, -13.1], [-6.501, 10.868, -11.713], [-2.142, 2.256, -11.645], [-2.153, 11.202, -11.606], [-2.154, 6.454, -11.57], [-2.2, 15.246, -11.529], [2.182, 6.394, -11.53], [-2.211, 8.821, -10.251], [2.169, 8.727, -10.154], [-6.611, 8.746, -10.046], [-6.554, 12.985, -9.978], [-2.155, 4.344, -9.946], [-2.186, 13.174, -9.857], [-0.035, 8.759, -8.603], [-4.363, 8.752, -8.575], [4.314, 8.728, -8.502], [0.027, 4.368, -8.431], [-4.408, 13.097, -8.414], [-4.336, 4.375, -8.41], [-0.008, 2.164, -6.938], [-0.003, 6.601, -6.974], [-0.002, 10.888, -6.956], [-4.355, 6.601, -6.956], [-4.367, 10.886, -6.944], [-4.386, 15.304, -6.932], [-6.555, 6.555, -5.408], [-6.555, 10.925, -5.408], [2.185, 6.555, -5.408], [-2.185, 2.185, -5.408], [-2.185, 6.555, -5.408], [-2.185, 10.925, -5.408], [-6.555, 8.74, -3.863], [2.185, 4.37, -3.863], [2.185, 8.74, -3.863], [-2.185, 4.37, -3.863], [-2.185, 8.74, -3.863], [-2.185, 13.11, -3.863], [-4.37, 4.37, -2.318], [-4.37, 8.74, -2.318], [-4.37, 13.11, -2.318], [0.0, 0.0, -2.318], [0.0, 4.37, -2.318], [0.0, 8.74, -2.318], [-4.37, 6.555, -0.772], [-4.37, 10.925, -0.772], [-4.37, 15.295, -0.772], [0.0, 2.185, -0.772], [0.0, 6.555, -0.772], [0.0, 10.925, -0.772], [-2.185, 2.185, 0.772], [-2.185, 6.555, 0.772], [-2.185, 10.925, 0.772], [-6.555, 6.555, 0.772], [-6.555, 10.925, 0.772], [2.185, 6.555, 0.772], [-2.185, 4.37, 2.318], [-2.185, 8.74, 2.318], [-2.185, 13.11, 2.318], [-6.555, 8.74, 2.318], [2.185, 4.37, 2.318], [2.185, 8.74, 2.318], [0.0, 0.0, 3.863], [0.0, 4.37, 3.863], [0.0, 8.74, 3.863], [-4.37, 4.37, 3.863], [-4.37, 8.74, 3.863], [-4.37, 13.11, 3.863], [0.0, 2.185, 5.408], [0.0, 6.555, 5.408], [0.0, 10.925, 5.408], [-4.37, 6.555, 5.408], [-4.37, 10.925, 5.408], [-4.37, 15.295, 5.408], [-6.559, 6.545, 6.962], [-6.552, 10.821, 6.949], [2.184, 6.552, 6.928], [-2.187, 2.269, 6.938], [-2.178, 6.551, 6.958], [-2.183, 10.942, 6.908], [2.141, 4.31, 8.394], [2.23, 8.792, 8.399], [-2.111, 8.779, 8.429], [-2.228, 13.084, 8.468], [-2.281, 4.41, 8.574], [-6.457, 8.669, 8.603], [-4.462, 13.008, 9.966], [0.085, 8.861, 9.963], [4.342, 8.742, 10.005], [0.016, 4.349, 9.983], [-4.163, 8.661, 10.132], [-4.526, 4.524, 10.186], [-4.924, 15.232, 11.475], [0.417, 6.613, 11.468], [0.017, 2.179, 11.555], [-4.332, 10.882, 11.589], [-2.865, 6.703, 11.588], [-0.045, 10.988, 11.585], [-6.077, 6.339, 11.646], [-6.286, 9.5, 13.996], [-2.599, 3.608, 14.007], [-1.568, 12.401, 14.005], [-2.953, 9.443, 14.026], [3.557, 9.452, 14.112], [-4.819, 12.456, 14.126], [0.298, 9.398, 14.133], [0.656, 3.678, 14.123], [2.11, 6.556, 14.183], [-1.172, 6.549, 14.208], [-3.355, 15.307, 14.228], [-4.447, 6.559, 14.264], [0.148, 11.412, 15.911], [-1.394, 10.448, 15.916], [-4.669, 10.441, 15.91], [-3.125, 11.404, 15.914], [1.885, 10.45, 15.927], [0.794, 1.705, 15.935], [-0.944, 2.669, 15.936], [-6.407, 11.404, 15.922], [-4.295, 4.566, 15.932], [-4.598, 8.548, 15.934], [-7.861, 8.521, 15.956], [-1.035, 4.604, 15.958], [-3.21, 13.35, 15.971], [-1.305, 8.493, 15.976], [1.982, 8.472, 15.987], [2.236, 4.642, 15.989], [-2.749, 5.521, 15.982], [-6.14, 7.597, 15.982], [-1.68, 14.284, 15.992], [-2.836, 7.558, 15.99], [3.692, 7.547, 16.017], [0.52, 5.577, 16.015], [0.439, 7.512, 16.013], [-4.965, 14.341, 16.013], [-4.446, 6.555, 17.969], [-2.629, 3.628, 17.953], [3.567, 9.485, 17.962], [-3.342, 15.303, 17.983], [-1.532, 12.376, 17.947], [0.295, 9.477, 17.958], [2.108, 6.556, 18.001], [-4.814, 12.378, 17.954], [-2.985, 9.474, 17.948], [-1.177, 6.553, 17.982], [0.651, 3.633, 17.963], [-6.262, 9.485, 17.952], [-2.766, 5.57, 19.919], [-0.948, 2.668, 19.923], [-7.866, 8.504, 19.92], [-1.668, 14.316, 19.917], [0.141, 11.405, 19.921], [1.972, 8.5, 19.921], [-4.947, 14.312, 19.917], [-3.132, 11.407, 19.91], [-1.305, 8.493, 19.911], [0.504, 5.575, 19.928], [-6.405, 11.411, 19.92], [-4.582, 8.496, 19.912], [-2.848, 7.536, 19.918], [-1.032, 4.617, 19.916], [0.795, 1.708, 19.925], [-6.116, 7.539, 19.914], [-4.307, 4.614, 19.917], [1.889, 10.444, 19.923], [3.709, 7.547, 19.92], [-3.213, 13.357, 19.911], [-1.387, 10.445, 19.909], [0.424, 7.54, 19.927], [2.256, 4.613, 19.922], [-4.661, 10.446, 19.916], [-4.439, 6.554, 21.871], [-2.631, 3.64, 21.875], [3.566, 9.476, 21.882], [-3.351, 15.3, 21.865], [-1.542, 12.381, 21.87], [0.287, 9.461, 21.875], [2.104, 6.557, 21.874], [-4.799, 12.384, 21.873], [-2.98, 9.462, 21.872], [-1.17, 6.558, 21.881], [0.655, 3.65, 21.87], [-6.261, 9.476, 21.864]]}}, {"contact_face": "(10-10)", "contact_strains_percent": [2.9, -5.4], "area_angstrom2": 76.4, "formula": "Al32B48Gd33Sb37", "electron_barrier_eV": 0.59, "hole_barrier_eV": 0.98, "interface_energy_J_per_m2": 0.41, "rough_electron_barriers_at_the_semiconductors_upper_and_lower_faces_from_the_field_in_its_middle_eV": [0.92, 0.26], "k_mesh": [4, 4, 1], "largest_force_eV_per_angstrom": 0.069, "relaxation_settled": true, "thickest_mixed_layer_angstrom": 2.3, "contact_atoms": 81, "contact_atoms_over_3.6_angstrom_from_the_semiconductors": 61, "structure_from_the_learned_potential": {"lattice_angstrom": [[-8.74, 0.0, 0.0], [-4.37, -8.74, 0.0], [-2.559, -3.911, 41.761]], "species": ["Gd", "Gd", "Gd", "Gd", "Gd", "Gd", "B", "B", "B", "B", "B", "B", "B", "B", "B", "B", "B", "B", "Gd", "Gd", "Gd", "Gd", "Gd", "Gd", "Sb", "Sb", "Sb", "Sb", "Gd", "Gd", "Al", "Al", "Al", "Al", "Sb", "Sb", "Sb", "Sb", "Al", "Al", "Al", "Al", "Sb", "Sb", "Sb", "Sb", "Al", "Al", "Al", "Al", "Sb", "Sb", "Sb", "Sb", "Al", "Al", "Al", "Al", "Sb", "Sb", "Sb", "Sb", "Al", "Al", "Al", "Al", "Sb", "Sb", "Sb", "Sb", "Al", "Al", "Al", "Al", "Sb", "Sb", "Sb", "Sb", "Al", "Al", "Al", "Al", "Sb", "Sb", "Sb", "Sb", "Al", "Al", "Al", "Gd", "Sb", "Sb", "Al", "Sb", "Sb", "Sb", "Gd", "Gd", "Gd", "Gd", "Gd", "Gd", "B", "B", "B", "B", "B", "B", "B", "B", "B", "B", "B", "B", "Gd", "Gd", "Gd", "Gd", "Gd", "Gd", "B", "B", "B", "B", "B", "B", "B", "B", "B", "B", "B", "B", "Gd", "Gd", "Gd", "Gd", "Gd", "Gd", "B", "B", "B", "B", "B", "B", "B", "B", "B", "B", "B", "B"], "cartesian_positions_angstrom": [[-9.609, -5.011, -18.77], [-8.164, -7.939, -18.766], [-2.344, -2.114, -18.77], [-5.966, -3.567, -18.758], [-7.432, -0.652, -18.754], [-4.514, -6.475, -18.752], [-5.627, -8.659, -17.814], [-8.532, -2.827, -17.795], [-7.054, -5.745, -17.789], [-4.877, -1.39, -17.745], [-10.736, -7.21, -17.744], [-3.433, -4.292, -17.716], [-6.322, -7.201, -17.063], [-9.278, -1.374, -17.031], [-11.423, -5.736, -17.025], [-4.143, -2.844, -17.015], [-7.778, -4.267, -16.976], [-9.977, -8.665, -16.922], [-8.868, -6.426, -15.899], [-6.703, -2.13, -15.787], [-3.09, -0.642, -15.776], [-10.273, -3.487, -15.758], [-12.671, -8.041, -15.751], [-5.273, -5.02, -15.688], [-11.297, -5.901, -14.011], [-6.958, -6.988, -13.611], [-4.48, -2.543, -13.444], [-8.735, -1.788, -13.339], [-9.779, -8.375, -13.024], [-8.784, -4.767, -12.388], [-2.298, -2.064, -11.847], [-6.582, -2.262, -11.697], [-11.809, -6.439, -11.361], [-5.677, -6.63, -11.309], [-2.191, -4.209, -10.094], [-6.556, -0.019, -10.091], [-6.591, -4.38, -10.04], [-2.209, -0.058, -10.048], [-0.032, -0.068, -8.52], [-8.748, -8.728, -8.507], [-4.368, -4.317, -8.479], [-8.78, -4.366, -8.455], [-4.365, -6.569, -7.022], [-8.748, -6.564, -6.966], [-8.727, -2.19, -6.937], [-4.378, -2.151, -6.95], [-6.555, -2.185, -5.408], [-2.185, -2.185, -5.408], [-6.555, -6.555, -5.408], [-10.925, -6.555, -5.408], [-10.925, -8.74, -3.863], [-6.555, -8.74, -3.863], [-6.555, -4.37, -3.863], [-2.185, -4.37, -3.863], [-4.37, -4.37, -2.318], [-8.74, -4.37, -2.318], [0.0, 0.0, -2.318], [-4.37, 0.0, -2.318], [-4.37, -2.185, -0.772], [-8.74, -2.185, -0.772], [-4.37, -6.555, -0.772], [-8.74, -6.555, -0.772], [-10.925, -6.555, 0.772], [-6.555, -6.555, 0.772], [-6.555, -2.185, 0.772], [-2.185, -2.185, 0.772], [-2.185, -4.37, 2.318], [-6.555, -4.37, 2.318], [-10.925, -8.74, 2.318], [-6.555, -8.74, 2.318], [-4.37, 0.0, 3.863], [0.0, 0.0, 3.863], [-4.37, -4.37, 3.863], [-8.74, -4.37, 3.863], [-8.74, -6.555, 5.408], [-4.37, -6.555, 5.408], [-4.37, -2.185, 5.408], [-8.74, -2.185, 5.408], [-2.162, -2.237, 6.869], [-6.576, -2.109, 7.007], [-10.938, -6.604, 6.985], [-6.558, -6.61, 6.92], [-2.14, -0.11, 8.385], [-10.871, -4.346, 8.484], [-6.481, -4.401, 8.475], [-11.174, -8.683, 8.698], [-4.365, -0.186, 9.776], [-8.657, -4.612, 9.97], [-4.306, -4.078, 10.012], [-4.821, -7.836, 10.664], [-8.054, -6.857, 11.465], [-4.674, -2.048, 11.753], [-10.532, -8.154, 11.959], [-3.444, -5.578, 12.036], [-8.541, -3.668, 12.457], [-0.859, -1.026, 12.923], [-2.617, -3.304, 14.001], [-5.951, -4.682, 14.052], [-6.796, -1.586, 14.157], [-3.478, -0.095, 14.156], [-9.44, -5.996, 14.265], [-4.066, -7.39, 14.362], [-0.866, -0.94, 15.39], [-6.685, -6.742, 15.418], [-4.561, -2.382, 15.475], [-10.338, -8.181, 15.475], [-8.102, -3.8, 15.514], [-3.022, -5.282, 15.573], [-8.877, -2.392, 16.164], [-7.483, -5.295, 16.192], [-6.0, -8.214, 16.197], [-5.256, -0.919, 16.265], [-3.852, -3.855, 16.282], [-11.094, -6.739, 16.327], [-2.71, -1.672, 17.157], [-7.794, -0.202, 17.201], [-8.513, -7.474, 17.209], [-6.334, -3.107, 17.218], [-9.974, -4.541, 17.215], [-4.924, -6.023, 17.22], [-5.253, -0.911, 18.232], [-5.991, -8.228, 18.208], [-11.078, -6.75, 18.242], [-7.454, -5.288, 18.248], [-3.82, -3.838, 18.236], [-8.898, -2.368, 18.216], [-4.531, -2.373, 19.135], [-0.89, -0.923, 19.114], [-10.351, -8.202, 19.144], [-6.719, -6.749, 19.129], [-3.074, -5.29, 19.14], [-8.172, -3.832, 19.133], [-1.986, -3.104, 20.093], [-7.08, -1.647, 20.101], [-3.435, -0.197, 20.095], [-4.164, -7.48, 20.098], [-9.27, -6.018, 20.106], [-5.624, -4.562, 20.105], [-4.527, -2.374, 21.072], [-0.89, -0.922, 21.073], [-10.352, -8.203, 21.075], [-6.717, -6.751, 21.072], [-3.074, -5.289, 21.072], [-8.174, -3.832, 21.079], [-3.806, -3.831, 21.966], [-8.91, -2.378, 21.983], [-5.252, -0.915, 21.973], [-5.984, -8.21, 21.948], [-11.081, -6.743, 21.976], [-7.447, -5.29, 21.974]]}, "structure_relaxed_in_r2scan": {"lattice_angstrom": [[-8.74, 0.0, 0.0], [-4.37, -8.74, 0.0], [-2.553, -3.91, 41.899]], "species": ["Gd", "Gd", "Gd", "Gd", "Gd", "Gd", "B", "B", "B", "B", "B", "B", "B", "B", "B", "B", "B", "B", "Gd", "Gd", "Gd", "Gd", "Gd", "Gd", "Sb", "Sb", "Sb", "Sb", "Gd", "Gd", "Al", "Al", "Al", "Al", "Sb", "Sb", "Sb", "Sb", "Al", "Al", "Al", "Al", "Sb", "Sb", "Sb", "Sb", "Al", "Al", "Al", "Al", "Sb", "Sb", "Sb", "Sb", "Al", "Al", "Al", "Al", "Sb", "Sb", "Sb", "Sb", "Al", "Al", "Al", "Al", "Sb", "Sb", "Sb", "Sb", "Al", "Al", "Al", "Al", "Sb", "Sb", "Sb", "Sb", "Al", "Al", "Al", "Al", "Sb", "Sb", "Sb", "Sb", "Al", "Al", "Al", "Gd", "Sb", "Sb", "Al", "Sb", "Sb", "Sb", "Gd", "Gd", "Gd", "Gd", "Gd", "Gd", "B", "B", "B", "B", "B", "B", "B", "B", "B", "B", "B", "B", "Gd", "Gd", "Gd", "Gd", "Gd", "Gd", "B", "B", "B", "B", "B", "B", "B", "B", "B", "B", "B", "B", "Gd", "Gd", "Gd", "Gd", "Gd", "Gd", "B", "B", "B", "B", "B", "B", "B", "B", "B", "B", "B", "B"], "cartesian_positions_angstrom": [[-9.61, -5.031, -18.861], [-8.168, -7.946, -18.84], [-2.351, -2.124, -18.856], [-5.97, -3.572, -18.846], [-7.424, -0.647, -18.839], [-4.506, -6.481, -18.842], [-5.622, -8.671, -17.932], [-8.527, -2.837, -17.925], [-7.055, -5.75, -17.911], [-4.887, -1.394, -17.863], [-10.73, -7.216, -17.819], [-3.432, -4.302, -17.838], [-6.325, -7.212, -17.146], [-9.278, -1.386, -17.131], [-11.414, -5.738, -17.101], [-4.164, -2.86, -17.086], [-7.801, -4.281, -17.097], [-9.985, -8.67, -17.029], [-8.842, -6.436, -15.956], [-6.675, -2.138, -15.846], [-3.11, -0.675, -15.859], [-10.228, -3.476, -15.831], [-12.697, -8.047, -15.814], [-5.26, -5.023, -15.766], [-11.28, -5.89, -14.054], [-6.939, -7.001, -13.605], [-4.525, -2.546, -13.364], [-8.708, -1.821, -13.294], [-9.738, -8.334, -13.015], [-8.798, -4.802, -12.393], [-2.298, -2.062, -11.826], [-6.589, -2.224, -11.599], [-11.75, -6.414, -11.388], [-5.642, -6.621, -11.337], [-2.19, -4.2, -10.046], [-6.583, 0.018, -10.033], [-6.571, -4.395, -10.016], [-2.202, -0.041, -10.042], [-0.041, -0.076, -8.49], [-8.746, -8.719, -8.506], [-4.368, -4.32, -8.462], [-8.761, -4.373, -8.459], [-4.371, -6.569, -6.994], [-8.748, -6.56, -6.95], [-8.729, -2.206, -6.92], [-4.378, -2.148, -6.941], [-6.555, -2.185, -5.408], [-2.185, -2.185, -5.408], [-6.555, -6.555, -5.408], [-10.925, -6.555, -5.408], [-10.925, -8.74, -3.863], [-6.555, -8.74, -3.863], [-6.555, -4.37, -3.863], [-2.185, -4.37, -3.863], [-4.37, -4.37, -2.318], [-8.74, -4.37, -2.318], [0.0, 0.0, -2.318], [-4.37, 0.0, -2.318], [-4.37, -2.185, -0.772], [-8.74, -2.185, -0.772], [-4.37, -6.555, -0.772], [-8.74, -6.555, -0.772], [-10.925, -6.555, 0.772], [-6.555, -6.555, 0.772], [-6.555, -2.185, 0.772], [-2.185, -2.185, 0.772], [-2.185, -4.37, 2.318], [-6.555, -4.37, 2.318], [-10.925, -8.74, 2.318], [-6.555, -8.74, 2.318], [-4.37, 0.0, 3.863], [0.0, 0.0, 3.863], [-4.37, -4.37, 3.863], [-8.74, -4.37, 3.863], [-8.74, -6.555, 5.408], [-4.37, -6.555, 5.408], [-4.37, -2.185, 5.408], [-8.74, -2.185, 5.408], [-2.161, -2.229, 6.878], [-6.576, -2.108, 6.99], [-10.938, -6.572, 6.984], [-6.561, -6.567, 6.922], [-2.147, -0.068, 8.334], [-10.875, -4.328, 8.502], [-6.517, -4.362, 8.47], [-11.156, -8.688, 8.614], [-4.362, -0.114, 9.734], [-8.667, -4.622, 10.036], [-4.344, -4.069, 10.006], [-4.774, -7.964, 10.67], [-8.036, -6.858, 11.466], [-4.642, -1.976, 11.663], [-10.501, -8.184, 11.885], [-3.516, -5.601, 11.987], [-8.495, -3.682, 12.522], [-0.858, -1.079, 12.985], [-2.705, -3.362, 13.989], [-5.926, -4.706, 14.122], [-6.681, -1.562, 14.156], [-3.446, -0.107, 14.195], [-9.448, -6.068, 14.288], [-4.012, -7.404, 14.381], [-0.845, -0.936, 15.439], [-6.694, -6.754, 15.454], [-4.53, -2.395, 15.533], [-10.344, -8.211, 15.574], [-8.099, -3.802, 15.591], [-3.025, -5.293, 15.618], [-8.868, -2.391, 16.208], [-7.464, -5.29, 16.24], [-5.984, -8.224, 16.229], [-5.242, -0.93, 16.368], [-3.804, -3.853, 16.386], [-11.072, -6.75, 16.413], [-2.692, -1.664, 17.226], [-7.801, -0.212, 17.264], [-8.495, -7.474, 17.26], [-6.319, -3.108, 17.271], [-9.973, -4.545, 17.263], [-4.911, -6.042, 17.263], [-5.245, -0.92, 18.265], [-5.972, -8.235, 18.265], [-11.069, -6.761, 18.279], [-7.463, -5.283, 18.291], [-3.801, -3.842, 18.261], [-8.888, -2.376, 18.283], [-4.523, -2.378, 19.188], [-0.882, -0.928, 19.18], [-10.341, -8.212, 19.19], [-6.709, -6.757, 19.18], [-3.068, -5.304, 19.198], [-8.167, -3.837, 19.18], [-1.997, -3.112, 20.137], [-7.059, -1.656, 20.161], [-3.439, -0.204, 20.149], [-4.151, -7.484, 20.151], [-9.276, -6.026, 20.158], [-5.601, -4.562, 20.145], [-4.522, -2.381, 21.129], [-0.883, -0.933, 21.118], [-10.34, -8.21, 21.12], [-6.714, -6.753, 21.116], [-3.073, -5.297, 21.123], [-8.17, -3.838, 21.125], [-3.801, -3.84, 22.034], [-8.905, -2.386, 22.022], [-5.244, -0.926, 22.039], [-5.977, -8.215, 22.018], [-11.075, -6.745, 22.043], [-7.444, -5.291, 22.029]]}}, {"contact_face": "(10-11)", "contact_strains_percent": [0.2, -1.7], "area_angstrom2": 95.5, "formula": "Al41B72Gd38Sb40", "electron_barrier_eV": 0.58, "hole_barrier_eV": 1.0, "interface_energy_J_per_m2": 0.84, "rough_electron_barriers_at_the_semiconductors_upper_and_lower_faces_from_the_field_in_its_middle_eV": [0.63, 0.53], "k_mesh": [4, 4, 1], "largest_force_eV_per_angstrom": 0.065, "relaxation_settled": true, "thickest_mixed_layer_angstrom": 0.9, "contact_atoms": 110, "contact_atoms_over_3.6_angstrom_from_the_semiconductors": 76, "structure_from_the_learned_potential": {"lattice_angstrom": [[4.37, 8.74, 0.0], [-8.74, 4.37, 0.0], [4.776, -0.261, 39.379]], "species": ["B", "B", "B", "B", "B", "B", "Gd", "Gd", "Gd", "Gd", "Gd", "Gd", "B", "B", "B", "B", "B", "B", "B", "B", "B", "B", "B", "B", "Gd", "Gd", "Gd", "B", "Gd", "B", "B", "B", "B", "Gd", "B", "Gd", "Al", "Al", "Al", "Gd", "Sb", "Sb", "Sb", "Sb", "Sb", "Al", "Al", "Al", "Al", "Al", "Sb", "Sb", "Sb", "Sb", "Sb", "Al", "Al", "Al", "Al", "Al", "Sb", "Sb", "Sb", "Sb", "Sb", "Al", "Al", "Al", "Al", "Al", "Sb", "Sb", "Sb", "Sb", "Sb", "Al", "Al", "Al", "Al", "Al", "Sb", "Sb", "Sb", "Sb", "Sb", "Al", "Al", "Al", "Al", "Al", "Sb", "Sb", "Sb", "Sb", "Sb", "Al", "Al", "Al", "Al", "Al", "Sb", "Sb", "Sb", "Sb", "Sb", "Al", "Al", "Al", "Al", "Al", "Sb", "Sb", "Sb", "Sb", "Sb", "Gd", "Al", "Al", "Al", "Gd", "B", "Gd", "B", "B", "Gd", "B", "B", "Gd", "Gd", "B", "Gd", "B", "B", "B", "B", "B", "B", "B", "B", "B", "B", "B", "B", "Gd", "Gd", "Gd", "Gd", "Gd", "Gd", "B", "B", "B", "B", "B", "B", "B", "B", "B", "B", "B", "B", "Gd", "Gd", "Gd", "Gd", "Gd", "Gd", "B", "B", "B", "B", "B", "B", "B", "B", "B", "B", "B", "B", "Gd", "Gd", "Gd", "Gd", "Gd", "Gd", "B", "B", "B", "B", "B", "B"], "cartesian_positions_angstrom": [[1.408, 5.141, -15.799], [-8.043, 4.421, -15.77], [-4.401, 8.064, -15.765], [-2.23, 1.493, -15.735], [-5.124, 2.956, -15.715], [-1.508, 6.588, -15.721], [0.158, 2.683, -15.456], [0.905, 7.778, -15.446], [-4.912, 10.704, -15.429], [-1.986, 9.23, -15.41], [-5.618, 5.602, -15.403], [-2.735, 4.136, -15.352], [-6.121, 8.297, -15.082], [3.35, 9.024, -15.033], [-2.445, 11.939, -15.012], [-0.322, 5.356, -15.018], [-3.185, 6.84, -14.981], [0.461, 10.467, -14.958], [-6.654, 7.246, -13.689], [2.831, 7.989, -13.606], [-2.958, 10.891, -13.558], [-0.818, 4.302, -13.509], [-0.055, 9.388, -13.445], [-3.739, 5.831, -13.395], [1.528, 5.394, -13.111], [-7.906, 4.751, -13.088], [-4.27, 8.444, -13.085], [0.381, 3.067, -12.98], [-4.962, 3.323, -12.966], [1.153, 8.107, -12.956], [-1.729, 9.715, -12.924], [-4.684, 11.114, -12.909], [-5.44, 6.132, -12.893], [-1.295, 6.955, -12.896], [-2.492, 4.61, -12.819], [-2.039, 1.827, -12.818], [-6.923, 6.997, -11.502], [2.655, 7.491, -11.447], [-3.133, 10.966, -11.394], [-4.166, 6.256, -10.591], [-2.074, 4.124, -10.442], [-2.197, 8.706, -10.276], [-6.669, 4.405, -9.979], [2.308, 4.749, -9.997], [2.267, 9.373, -9.774], [0.021, 4.362, -8.63], [0.001, 8.695, -8.592], [-4.243, 4.098, -8.569], [-4.27, 8.762, -8.456], [-0.01, 0.051, -8.303], [-4.398, 2.062, -6.938], [-4.359, 6.444, -7.047], [-4.354, 10.908, -6.908], [0.026, 2.288, -6.918], [-0.032, 6.529, -7.03], [2.185, 6.555, -5.408], [-2.185, 2.185, -5.408], [-2.185, 6.555, -5.408], [-2.185, 10.925, -5.408], [-6.555, 6.555, -5.408], [2.185, 8.74, -3.863], [-2.185, 4.37, -3.863], [-2.185, 8.74, -3.863], [-6.555, 4.37, -3.863], [2.185, 4.37, -3.863], [-4.37, 8.74, -2.318], [0.0, 0.0, -2.318], [0.0, 4.37, -2.318], [0.0, 8.74, -2.318], [-4.37, 4.37, -2.318], [-4.37, 10.925, -0.772], [0.0, 2.185, -0.772], [0.0, 6.555, -0.772], [-4.37, 2.185, -0.772], [-4.37, 6.555, -0.772], [-2.185, 6.555, 0.772], [-2.185, 10.925, 0.772], [-6.555, 6.555, 0.772], [2.185, 6.555, 0.772], [-2.185, 2.185, 0.772], [-2.185, 8.74, 2.318], [-6.555, 4.37, 2.318], [2.185, 4.37, 2.318], [2.185, 8.74, 2.318], [-2.185, 4.37, 2.318], [0.0, 4.37, 3.863], [0.0, 8.74, 3.863], [-4.37, 4.37, 3.863], [-4.37, 8.74, 3.863], [-4.37, 13.11, 3.863], [0.0, 6.555, 5.408], [-4.37, 2.185, 5.408], [-4.37, 6.555, 5.408], [-4.37, 10.925, 5.408], [0.0, 2.185, 5.408], [-6.574, 6.589, 6.937], [2.172, 6.571, 6.978], [-2.168, 2.177, 6.965], [-2.172, 6.518, 6.94], [-2.189, 10.912, 6.873], [-6.583, 4.33, 8.403], [-2.15, 8.764, 8.421], [-2.113, 4.348, 8.522], [2.106, 4.382, 8.523], [2.195, 8.76, 8.606], [-4.396, 4.237, 9.866], [-4.354, 8.751, 9.872], [-0.101, 8.785, 10.099], [-8.614, 4.344, 10.098], [-0.01, 4.423, 10.213], [-4.284, 6.458, 11.244], [-4.582, 10.745, 11.595], [0.071, 2.189, 11.732], [-4.263, 2.352, 11.796], [-0.129, 6.662, 11.816], [2.154, 8.793, 12.277], [-6.133, 7.183, 12.932], [-2.3, 11.049, 12.956], [-2.495, 5.779, 13.093], [-2.106, 2.833, 14.544], [-6.763, 8.168, 14.631], [-4.316, 9.387, 14.638], [-0.17, 10.318, 14.648], [-0.981, 5.15, 14.647], [1.525, 6.408, 14.647], [-3.764, 6.727, 14.655], [2.726, 8.838, 14.662], [-5.023, 4.325, 14.668], [-1.337, 7.977, 14.692], [-3.069, 11.854, 14.707], [-8.003, 5.699, 14.71], [1.042, 9.106, 15.103], [-1.898, 10.537, 15.167], [-5.533, 6.876, 15.168], [0.267, 4.021, 15.203], [-4.8, 12.034, 15.241], [-2.65, 5.447, 15.28], [-5.341, 10.94, 16.684], [-0.254, 2.944, 16.689], [-2.427, 9.479, 16.688], [0.482, 8.005, 16.687], [-6.067, 5.842, 16.704], [-3.164, 4.382, 16.713], [-6.547, 8.534, 17.09], [0.028, 10.741, 17.1], [-0.72, 5.636, 17.102], [2.913, 9.284, 17.121], [-3.64, 7.095, 17.124], [-2.894, 12.184, 17.139], [-4.132, 9.728, 17.419], [1.695, 6.809, 17.416], [-1.949, 3.174, 17.424], [-1.216, 8.267, 17.421], [-7.776, 6.084, 17.433], [-4.866, 4.623, 17.433], [-1.732, 7.233, 19.01], [-2.464, 2.139, 19.015], [-4.653, 8.692, 19.012], [-5.374, 3.59, 19.018], [1.178, 5.774, 19.01], [-8.292, 5.055, 19.022], [-5.878, 6.247, 19.379], [-2.23, 9.886, 19.363], [-0.045, 3.335, 19.377], [-5.149, 11.344, 19.37], [-2.956, 4.789, 19.372], [0.685, 8.43, 19.365], [-3.45, 7.458, 19.769], [-4.173, 2.358, 19.766], [-6.361, 8.917, 19.766], [-7.092, 3.819, 19.778], [-0.526, 5.998, 19.767], [-1.257, 0.904, 19.774], [-3.964, 6.422, 21.291], [-0.32, 10.06, 21.287], [-6.877, 7.877, 21.316], [-3.239, 11.518, 21.289], [-1.044, 4.962, 21.304], [2.593, 8.604, 21.301], [-8.094, 5.452, 21.705], [-4.463, 9.093, 21.681], [-2.258, 2.534, 21.691], [1.378, 6.173, 21.694], [-5.178, 3.996, 21.682], [-1.534, 7.63, 21.667], [-5.687, 6.652, 22.061], [-2.039, 10.282, 22.037], [0.166, 3.731, 22.07], [-4.953, 11.741, 22.05], [-2.752, 5.182, 22.049], [0.889, 8.828, 22.051]]}, "structure_relaxed_in_r2scan": {"lattice_angstrom": [[4.37, 8.74, 0.0], [-8.74, 4.37, 0.0], [4.834, -0.146, 39.466]], "species": ["B", "B", "B", "B", "B", "B", "Gd", "Gd", "Gd", "Gd", "Gd", "Gd", "B", "B", "B", "B", "B", "B", "B", "B", "B", "B", "B", "B", "Gd", "Gd", "Gd", "B", "Gd", "B", "B", "B", "B", "Gd", "B", "Gd", "Al", "Al", "Al", "Gd", "Sb", "Sb", "Sb", "Sb", "Sb", "Al", "Al", "Al", "Al", "Al", "Sb", "Sb", "Sb", "Sb", "Sb", "Al", "Al", "Al", "Al", "Al", "Sb", "Sb", "Sb", "Sb", "Sb", "Al", "Al", "Al", "Al", "Al", "Sb", "Sb", "Sb", "Sb", "Sb", "Al", "Al", "Al", "Al", "Al", "Sb", "Sb", "Sb", "Sb", "Sb", "Al", "Al", "Al", "Al", "Al", "Sb", "Sb", "Sb", "Sb", "Sb", "Al", "Al", "Al", "Al", "Al", "Sb", "Sb", "Sb", "Sb", "Sb", "Al", "Al", "Al", "Al", "Al", "Sb", "Sb", "Sb", "Sb", "Sb", "Gd", "Al", "Al", "Al", "Gd", "B", "Gd", "B", "B", "Gd", "B", "B", "Gd", "Gd", "B", "Gd", "B", "B", "B", "B", "B", "B", "B", "B", "B", "B", "B", "B", "Gd", "Gd", "Gd", "Gd", "Gd", "Gd", "B", "B", "B", "B", "B", "B", "B", "B", "B", "B", "B", "B", "Gd", "Gd", "Gd", "Gd", "Gd", "Gd", "B", "B", "B", "B", "B", "B", "B", "B", "B", "B", "B", "B", "Gd", "Gd", "Gd", "Gd", "Gd", "Gd", "B", "B", "B", "B", "B", "B"], "cartesian_positions_angstrom": [[1.422, 5.126, -15.84], [-8.025, 4.416, -15.794], [-4.391, 8.055, -15.79], [-2.218, 1.481, -15.773], [-5.119, 2.94, -15.758], [-1.505, 6.57, -15.755], [0.166, 2.685, -15.488], [0.909, 7.761, -15.483], [-4.908, 10.679, -15.451], [-1.98, 9.206, -15.457], [-5.599, 5.577, -15.431], [-2.736, 4.117, -15.385], [-6.105, 8.301, -15.098], [3.376, 9.042, -15.049], [-2.423, 11.949, -15.037], [-0.312, 5.376, -15.033], [-3.157, 6.846, -14.993], [0.483, 10.469, -14.997], [-6.622, 7.268, -13.724], [2.859, 8.019, -13.633], [-2.92, 10.914, -13.59], [-0.802, 4.334, -13.56], [-0.028, 9.429, -13.519], [-3.701, 5.851, -13.434], [1.543, 5.418, -13.123], [-7.88, 4.758, -13.1], [-4.231, 8.465, -13.106], [0.412, 3.08, -13.015], [-4.914, 3.348, -12.977], [1.195, 8.138, -13.0], [-1.696, 9.743, -13.026], [-4.67, 11.141, -12.916], [-5.427, 6.159, -12.92], [-1.254, 7.026, -12.884], [-2.454, 4.67, -12.868], [-1.992, 1.882, -12.836], [-6.921, 7.007, -11.528], [2.649, 7.482, -11.464], [-3.104, 10.963, -11.409], [-4.195, 6.261, -10.619], [-2.077, 4.19, -10.436], [-2.279, 8.715, -10.207], [-6.664, 4.368, -9.942], [2.271, 4.729, -9.984], [2.266, 9.35, -9.772], [-0.014, 4.351, -8.618], [-0.008, 8.7, -8.596], [-4.273, 4.11, -8.546], [-4.334, 8.731, -8.413], [-0.022, 0.039, -8.298], [-4.391, 2.058, -6.926], [-4.368, 6.422, -7.004], [-4.363, 10.9, -6.89], [0.022, 2.274, -6.899], [-0.038, 6.524, -7.018], [2.185, 6.555, -5.408], [-2.185, 2.185, -5.408], [-2.185, 6.555, -5.408], [-2.185, 10.925, -5.408], [-6.555, 6.555, -5.408], [2.185, 8.74, -3.863], [-2.185, 4.37, -3.863], [-2.185, 8.74, -3.863], [-6.555, 4.37, -3.863], [2.185, 4.37, -3.863], [-4.37, 8.74, -2.318], [0.0, 0.0, -2.318], [0.0, 4.37, -2.318], [0.0, 8.74, -2.318], [-4.37, 4.37, -2.318], [-4.37, 10.925, -0.772], [0.0, 2.185, -0.772], [0.0, 6.555, -0.772], [-4.37, 2.185, -0.772], [-4.37, 6.555, -0.772], [-2.185, 6.555, 0.772], [-2.185, 10.925, 0.772], [-6.555, 6.555, 0.772], [2.185, 6.555, 0.772], [-2.185, 2.185, 0.772], [-2.185, 8.74, 2.318], [-6.555, 4.37, 2.318], [2.185, 4.37, 2.318], [2.185, 8.74, 2.318], [-2.185, 4.37, 2.318], [0.0, 4.37, 3.863], [0.0, 8.74, 3.863], [-4.37, 4.37, 3.863], [-4.37, 8.74, 3.863], [-4.37, 13.11, 3.863], [0.0, 6.555, 5.408], [-4.37, 2.185, 5.408], [-4.37, 6.555, 5.408], [-4.37, 10.925, 5.408], [0.0, 2.185, 5.408], [-6.576, 6.583, 6.944], [2.171, 6.572, 6.993], [-2.17, 2.163, 6.974], [-2.173, 6.534, 6.95], [-2.193, 10.907, 6.883], [-6.627, 4.33, 8.382], [-2.178, 8.767, 8.434], [-2.137, 4.352, 8.496], [2.086, 4.372, 8.523], [2.159, 8.753, 8.605], [-4.435, 4.258, 9.826], [-4.38, 8.754, 9.899], [-0.135, 8.806, 10.122], [-8.65, 4.344, 10.09], [-0.05, 4.402, 10.206], [-4.351, 6.446, 11.249], [-4.611, 10.78, 11.578], [-0.009, 2.172, 11.715], [-4.283, 2.419, 11.772], [-0.212, 6.62, 11.802], [2.027, 8.776, 12.31], [-6.253, 7.184, 12.867], [-2.308, 11.025, 12.928], [-2.53, 5.706, 13.063], [-2.118, 2.781, 14.541], [-6.75, 8.093, 14.658], [-4.338, 9.327, 14.608], [-0.172, 10.233, 14.663], [-0.953, 5.106, 14.667], [1.491, 6.301, 14.606], [-3.756, 6.691, 14.67], [2.722, 8.736, 14.688], [-5.043, 4.293, 14.639], [-1.345, 7.92, 14.679], [-3.07, 11.794, 14.72], [-8.022, 5.614, 14.682], [1.042, 9.042, 15.11], [-1.893, 10.484, 15.169], [-5.54, 6.836, 15.176], [0.272, 3.944, 15.239], [-4.811, 11.965, 15.278], [-2.64, 5.404, 15.264], [-5.337, 10.906, 16.681], [-0.248, 2.901, 16.678], [-2.427, 9.443, 16.695], [0.478, 7.96, 16.68], [-6.074, 5.799, 16.683], [-3.164, 4.345, 16.698], [-6.53, 8.525, 17.101], [0.048, 10.734, 17.101], [-0.713, 5.616, 17.116], [2.92, 9.286, 17.148], [-3.631, 7.08, 17.146], [-2.881, 12.167, 17.151], [-4.112, 9.714, 17.428], [1.701, 6.792, 17.417], [-1.935, 3.162, 17.425], [-1.202, 8.259, 17.425], [-7.763, 6.066, 17.435], [-4.848, 4.611, 17.432], [-1.702, 7.263, 19.027], [-2.445, 2.162, 19.038], [-4.619, 8.718, 19.035], [-5.341, 3.615, 19.035], [1.202, 5.801, 19.033], [-8.262, 5.075, 19.045], [-5.844, 6.281, 19.388], [-2.194, 9.914, 19.374], [-0.013, 3.359, 19.392], [-5.118, 11.371, 19.385], [-2.921, 4.826, 19.381], [0.72, 8.459, 19.381], [-3.41, 7.503, 19.798], [-4.138, 2.399, 19.79], [-6.326, 8.963, 19.797], [-7.054, 3.859, 19.803], [-0.488, 6.032, 19.787], [-1.224, 0.938, 19.804], [-3.917, 6.479, 21.323], [-0.275, 10.125, 21.321], [-6.835, 7.934, 21.344], [-3.187, 11.577, 21.32], [-1.004, 5.022, 21.334], [2.633, 8.665, 21.334], [-8.044, 5.508, 21.749], [-4.418, 9.153, 21.73], [-2.214, 2.596, 21.738], [1.42, 6.232, 21.743], [-5.13, 4.058, 21.736], [-1.479, 7.694, 21.718], [-5.637, 6.718, 22.089], [-1.986, 10.356, 22.074], [0.214, 3.791, 22.101], [-4.906, 11.807, 22.081], [-2.695, 5.253, 22.086], [0.946, 8.898, 22.082]]}}], "notes_on_the_results": {"notes": ["in cells 1, 2 and 3 the two interfaces together are rich in the semiconductor's anions, as the search could choose among a face's endings and add atoms; a real contact with fewer to draw on could have another barrier", "in 2 of its 4 cells the two crystals have mixed, so the interface isn't abrupt: the barrier there is that of the mixed layer found, and not of the contact's own crystal and face, and the interface energy includes the heat of that reaction, as far as this thin cell and short search let it go", "the search could add or remove atoms at the chemical potentials given, as if from a reservoir, and the interface energy includes what that gained; had the two crystals been their only source, with pure elements left over, the same cells would give 1.26 J/m², or less if those elements reacted in turn"]}, "run_times": ["structure search with the learned potential PET-MAD, 6 runs (119 to 225 atoms): 885 to 1,729 s each on 16 vCPUs (AMD EPYC).", "r²SCAN relaxation in our DFT code, 2 runs (223 to 225 atoms): 1,335 to 1,847 s each on 60 vCPUs (AMD EPYC, Intel Xeon).", "r²SCAN single point in our DFT code, 3 runs (191 to 225 atoms): 258 to 499 s each on 60 vCPUs (AMD EPYC).", "r²SCAN relaxation in our DFT code, 2 runs (150 to 191 atoms): 431 to 1,528 s each on 16 vCPUs (AMD EPYC).", "r²SCAN single point in our DFT code (150 atoms): 758 s on 16 vCPUs (AMD EPYC)."]}